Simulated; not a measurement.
{"material": "amorphous Al₈₆Hf₁₄ oxynitride with 26% N", "family": "amorphous high-κ oxides", "design": {"base": "Al", "second": "Hf", "second_percent": 14, "third": null, "third_percent": 0, "fourth": null, "fourth_percent": 0, "nitrogen": 26}, "nominal_atomic_percent": {"Al": 35.99, "Hf": 5.86, "N": 15.12, "O": 43.03}, "method": "One cell of this glass, which learned potentials quenched from the melt and DFT then relaxed. One cell's values scatter about the glass's. Springs kept the hot anions from pairing. So fast a quench leaves more disorder than a real glass has, and the composition may really crystallise or unmix. VASP then calculated the cells in r²SCAN+rVV10 at one k-point, without spin. A cell counts as relaxed if no force is over 0.15 eV/Å. A learned potential proposes how the ions follow a strain or a field, and directions in which it slides are pinned. That can leave one cell's modulus a fifth too high. The moduli are Voigt's averages, an upper bound. Neighbours are counted within 1.32 times the cation's usual distance to its three nearest anions, and their means are over the cations. The mean bond length averages each kind of bond's median. The formation energy is from the elements' crystals and molecules, whose runs had their own cutoff and k-meshes, with no correction. The electrons' responses are plain r²SCAN's. The spectrum is of independent electrons on a finer mesh, with the empty bands raised by HSE06's shift. Tauc's line is fitted where α is 30,000 to 200,000 per cm, and no gap is given where it ends well below the cells' lowest transitions. The index is at 633 nm, from ε∞ in a finite field, with that spectrum's dispersion.", "check_against_measurements": {"summary": "Against measurements on dense films and bulk glasses of oxides and oxynitrides, this method's mean error, and its root-mean-square error in a change, were: density 1% low and 5% (45 cases); Young's modulus 18% low and 21% (29 cases); index 1% high and 3% (34 cases); dielectric constant κ 3% low and 37% (76 cases); Tauc gap 13% low and 23% (31 cases, and 1 with no value). Over amorphous materials of all sorts, they were 1% high and 2% for 50 bond lengths, and 1% high and 13% for 53 coordination numbers. No formation energy or thermal conductivity was compared.", "properties": {"density": {"bar": "met", "least_change_taken_as_resolved": "12%"}, "Young's modulus": {"bar": "missed, with an error in a change of 21% (23% among films), against a bar of 11% and 64% for predicting no change", "least_change_taken_as_resolved": "26%"}, "refractive index": {"bar": "missed, with an error in a change of 4.1% among films, against a bar of 3.5% and 19% for predicting no change", "least_change_taken_as_resolved": "7%"}, "dielectric constant κ": {"bar": "missed, with an error in a change of 37% (45% among films), against a bar of 15% and 90% for predicting no change", "least_change_taken_as_resolved": "57%"}, "Tauc gap": {"bar": "missed, with an error in a change of 23%, against a bar of 9% and 39% for predicting no change", "least_change_taken_as_resolved": "26%"}, "mean bond length": {"bar": "missed, with an error in a change of 2.7% among films, against a bar of 2% and 22% for predicting no change", "least_change_taken_as_resolved": "4%"}, "mean coordination number": {"bar": "missed, with an error in a change of 13% (15% among films), against a bar of 10% and 69% for predicting no change", "least_change_taken_as_resolved": "17%"}}}, "atoms_in_the_cell": {"Al": 35, "Hf": 6, "N": 15, "O": 42}, "density_g_per_cm3": 4.319, "youngs_modulus_gpa": 167.684, "mean_coordination": 4.488, "mean_bond_length_angstrom": 1.885, "formation_energy_ev_per_atom": -2.747, "static_dielectric_constant": 10.895, "refractive_index": 1.875, "tauc_gap_ev": 4.462, "bulk_modulus_gpa": 136.395, "shear_modulus_gpa": 64.738, "electronic_dielectric_constant": 3.423, "hse06_gap_between_levels_at_gamma_ev": 3.787, "failures": [], "structure_from_the_learned_potential": {"cubic_cell_side_angstrom": 10.372, "positions_angstrom": {"Al": [[4.378, 0.988, 9.239], [2.052, 0.478, 0.826], [0.354, 2.842, 1.683], [7.261, 7.467, 5.473], [1.956, 5.009, 6.773], [1.694, 10.119, 8.369], [6.959, 0.012, 5.58], [6.854, 10.077, 10.18], [2.866, 8.164, 2.066], [2.531, 1.518, 3.742], [4.184, 3.996, 9.683], [3.308, 2.876, 1.51], [2.987, 6.978, 9.479], [5.236, 4.665, 2.379], [5.829, 2.254, 4.133], [5.811, 6.157, 8.538], [0.58, 6.156, 1.429], [6.494, 2.738, 0.19], [8.788, 3.931, 10.061], [3.655, 3.473, 5.761], [8.409, 6.921, 10.34], [4.164, 6.698, 6.094], [5.747, 7.506, 3.417], [9.088, 7.821, 3.233], [8.941, 7.939, 7.534], [9.355, 5.374, 5.505], [5.761, 9.026, 7.383], [3.765, 9.328, 4.901], [0.58, 9.815, 5.111], [1.772, 7.914, 7.135], [9.461, 1.436, 9.235], [0.303, 5.91, 8.837], [9.24, 2.065, 6.047], [8.706, 0.789, 3.321], [5.347, 7.121, 0.576]], "Hf": [[1.594, 2.69, 8.663], [9.968, 9.281, 0.578], [6.516, 2.968, 7.451], [5.407, 0.023, 2.255], [1.969, 5.037, 3.802], [8.503, 4.136, 3.159]], "N": [[2.615, 3.258, 10.234], [0.78, 0.454, 9.79], [3.326, 5.214, 5.41], [9.505, 7.36, 1.449], [5.772, 6.313, 2.099], [4.278, 8.882, 3.163], [8.839, 3.627, 5.168], [5.278, 2.593, 9.009], [5.6, 6.983, 5.104], [4.452, 5.766, 9.673], [1.835, 1.81, 2.092], [9.109, 5.527, 9.54], [6.866, 0.731, 3.826], [0.283, 4.547, 2.345], [7.513, 8.943, 6.686]], "O": [[9.265, 2.259, 2.562], [5.148, 9.967, 5.942], [9.034, 8.264, 9.311], [0.746, 4.443, 7.987], [2.272, 10.371, 4.592], [10.17, 2.81, 10.291], [3.494, 4.247, 2.677], [3.841, 0.617, 0.581], [7.663, 3.825, 1.027], [9.732, 0.763, 4.868], [2.306, 2.893, 4.753], [5.229, 2.687, 5.751], [8.423, 6.539, 6.472], [9.157, 9.861, 2.27], [1.573, 9.276, 1.493], [2.594, 6.373, 7.692], [7.58, 1.442, 6.504], [4.329, 1.61, 3.259], [3.709, 7.857, 0.557], [6.377, 3.732, 3.393], [0.745, 5.404, 5.469], [0.21, 7.206, 7.588], [0.934, 9.57, 6.844], [6.44, 1.117, 0.818], [8.798, 6.036, 3.898], [5.036, 7.456, 7.617], [10.135, 1.844, 7.608], [6.436, 4.872, 7.58], [8.514, 0.169, 9.969], [6.735, 7.062, 9.756], [1.928, 6.733, 2.604], [6.213, 8.965, 1.022], [7.431, 8.255, 3.81], [5.658, 10.098, 8.827], [2.931, 0.987, 8.21], [1.395, 6.379, 10.187], [2.97, 8.059, 5.805], [5.031, 3.467, 1.007], [2.947, 3.529, 7.367], [7.933, 2.66, 9.087], [2.452, 8.587, 8.682], [10.247, 8.416, 4.42]]}}, "structure_relaxed_by_dft": {"cubic_cell_side_angstrom": 10.366, "positions_angstrom": {"Al": [[4.379, 0.983, 9.233], [2.059, 0.477, 0.824], [0.348, 2.837, 1.691], [7.253, 7.467, 5.468], [1.959, 5.006, 6.763], [1.691, 10.118, 8.363], [6.951, 0.014, 5.583], [6.856, 10.061, 10.17], [2.872, 8.16, 2.056], [2.53, 1.511, 3.743], [4.174, 3.987, 9.668], [3.306, 2.879, 1.515], [2.992, 6.975, 9.467], [5.237, 4.655, 2.363], [5.821, 2.251, 4.14], [5.797, 6.157, 8.535], [0.587, 6.155, 1.425], [6.489, 2.735, 0.177], [8.785, 3.93, 10.063], [3.649, 3.462, 5.762], [8.404, 6.919, 10.333], [4.148, 6.693, 6.102], [5.741, 7.502, 3.412], [9.082, 7.825, 3.225], [8.929, 7.935, 7.528], [9.35, 5.373, 5.496], [5.753, 9.019, 7.378], [3.767, 9.317, 4.9], [0.582, 9.807, 5.11], [1.766, 7.91, 7.131], [9.466, 1.436, 9.243], [0.302, 5.912, 8.827], [9.239, 2.06, 6.05], [8.702, 0.788, 3.324], [5.35, 7.12, 0.574]], "Hf": [[1.591, 2.692, 8.656], [9.967, 9.279, 0.582], [6.522, 2.972, 7.445], [5.409, 0.029, 2.246], [1.963, 5.031, 3.794], [8.475, 4.136, 3.162]], "N": [[2.615, 3.241, 10.231], [0.789, 0.471, 9.788], [3.33, 5.205, 5.404], [9.502, 7.354, 1.446], [5.783, 6.304, 2.097], [4.279, 8.872, 3.154], [8.831, 3.624, 5.172], [5.274, 2.593, 8.997], [5.58, 7.012, 5.111], [4.449, 5.757, 9.678], [1.831, 1.805, 2.093], [9.1, 5.526, 9.527], [6.864, 0.737, 3.827], [0.294, 4.547, 2.342], [7.508, 8.94, 6.688]], "O": [[9.253, 2.266, 2.572], [5.136, 9.97, 5.943], [9.038, 8.265, 9.305], [0.75, 4.446, 7.981], [2.268, 10.358, 4.588], [10.163, 2.811, 10.296], [3.497, 4.248, 2.679], [3.844, 0.606, 0.581], [7.656, 3.822, 1.033], [9.728, 0.76, 4.867], [2.298, 2.888, 4.75], [5.225, 2.68, 5.758], [8.424, 6.546, 6.451], [9.149, 9.853, 2.272], [1.573, 9.267, 1.486], [2.597, 6.371, 7.686], [7.578, 1.438, 6.499], [4.324, 1.607, 3.256], [3.712, 7.854, 0.547], [6.369, 3.724, 3.393], [0.746, 5.4, 5.462], [0.205, 7.203, 7.581], [0.928, 9.571, 6.843], [6.438, 1.112, 0.811], [8.794, 6.029, 3.882], [5.013, 7.461, 7.627], [10.128, 1.84, 7.611], [6.412, 4.877, 7.564], [8.517, 0.174, 9.978], [6.732, 7.069, 9.738], [1.941, 6.725, 2.596], [6.204, 8.952, 1.018], [7.426, 8.246, 3.803], [5.66, 10.092, 8.819], [2.936, 0.983, 8.204], [1.396, 6.378, 10.176], [2.958, 8.056, 5.803], [5.026, 3.456, 1.0], [2.947, 3.524, 7.366], [7.923, 2.662, 9.087], [2.437, 8.582, 8.683], [10.244, 8.408, 4.415]]}}, "run_times": ["melt and quench on the learned potential PET-MAD-S 1.6 (with VASP's single points, to correct its pressure), 6 runs (98 to 103 atoms): 4,497 to 4,785 s each on 4 vCPUs (AMD EPYC).", "r²SCAN+rVV10 relaxation in VASP, 6 runs (98 to 103 atoms): 131 to 346 s each on 16 vCPUs (AMD EPYC, Intel Xeon).", "r²SCAN response to a field in VASP, 4 runs (98 to 100 atoms): 561 to 904 s each on 16 vCPUs (AMD EPYC, Intel Xeon).", "r²SCAN+rVV10 force constants in VASP, 4 runs (98 to 100 atoms): 369 to 542 s each on 16 vCPUs (AMD EPYC, Intel Xeon).", "r²SCAN+rVV10 elastic constants in VASP, 6 runs (98 to 103 atoms): 464 to 977 s each on 16 vCPUs (AMD EPYC, Intel Xeon).", "HSE06 levels in VASP, 4 runs (98 to 100 atoms): 99 to 140 s each on 16 vCPUs (AMD EPYC, Intel Xeon).", "r²SCAN optical spectrum in VASP, 4 runs (98 to 100 atoms): 264 to 333 s each on 16 vCPUs (Intel Xeon)."]}